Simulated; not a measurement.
{"formula": "In2AlAsSe3", "space_group": "Cm", "property": "Pockels effect", "method": {"name": "r²SCAN perturbation theory for χ⁽²⁾, the Raman tensors and the Born charges, and r²SCAN+rVV10 finite displacements for the vibrations at Γ, in a clamped cell at 0 K and at low optical frequency", "program": "The DFT code, with our own scripts for combining those by Veithen, Gonze and Ghosez's formula", "known_error": "In our tests on three crystals whose gaps in r²SCAN are under 1.5 eV, CdSe's r was 0.9 times the measured one, GaAs's 1.4 times, and CuCl's had the wrong sign."}, "notes": ["r is in Voigt's notation, with x along a, y along b and z normal to both. Symmetry gives the entries that aren't listed, and all change sign in the inverted crystal.", "Each largest value is over all polarisations of the light and directions of the field. The field's sense, which isn't given, is the one that makes r positive, and its parts' signs follow that.", "A field E changes the refractive index n by −n³rE/2.", "The electrons' and the ions' parts are given for the six largest entries only."], "caution": "The crystal's structure or ground state is in some doubt; see the notes after the results.", "structure": {"cell": {"a": 13.566, "b": 4.05, "c": 7.021, "beta": 99.1}, "sites": [["In", "2a", 0, 0, 0], ["In", "2a", 0.2593, 0, 0.727], ["Al", "2a", 0.4927, 0, 0.4939], ["As", "2a", 0.0625, 0, 0.6678], ["Se", "2a", 0.3204, 0, 0.4061], ["Se", "2a", 0.5778, 0, 0.211], ["Se", "2a", 0.8061, 0, 0.9679]], "relaxed_in": "r²SCAN+rVV10", "starting_structure": "a calculated one, made by putting other elements into a structure from the Materials Project or the Crystallography Open Database and relaxing it with the learned potential PET-OMat"}, "values": {"largest_r_pm_per_V": 6.36, "largest_n3r_pm_per_V": 127, "largest_n3r_over_the_permittivity_along_the_field_pm_per_V": 11.0, "of_the_largest_r": {"light_polarised": "at θ = 49° from z and φ = 87° from x", "field": "at θ = 62° from z and φ = 77° from x", "electrons_part_pm_per_V": 4.92, "ions_part_pm_per_V": 1.44, "clamped_permittivity_along_the_field": 11.9, "vibrations_that_give_most": [{"frequency_cm-1": 42, "part_pm_per_V": 1.36, "kinetic_energy": "73% on Se and 20% on In"}, {"frequency_cm-1": 51, "part_pm_per_V": 0.73, "kinetic_energy": "50% on In and 47% on Se"}]}, "of_the_largest_n3r_over_the_permittivity": {"light_polarised": "at θ = 50° from z and φ = 88° from x", "field": "at θ = 49° from z and φ = 68° from x", "refractive_index": 2.713, "r_pm_per_V": 6.16, "electrons_part_pm_per_V": 4.89, "ions_part_pm_per_V": 1.27, "clamped_permittivity_along_the_field": 11.2, "vibrations_that_give_most": [{"frequency_cm-1": 42, "part_pm_per_V": 1.1, "kinetic_energy": "73% on Se and 20% on In"}, {"frequency_cm-1": 51, "part_pm_per_V": 0.59, "kinetic_energy": "50% on In and 47% on Se"}]}, "r_pm_per_V": {"r42": -5.5, "r23": -4.22, "r11": 3.77, "r31": -1.97, "r51": 1.89, "r53": -1.69, "r33": -1.28, "r13": 1.23, "r21": -0.95, "r62": -0.04}, "electrons_parts_pm_per_V": {"r42": -3.99, "r23": -4.08, "r11": 3.54, "r31": -1.59, "r51": 1.87, "r53": -1.71}, "ions_parts_pm_per_V": {"r42": -1.51, "r23": -0.14, "r11": 0.23, "r31": -0.38, "r51": 0.02, "r53": 0.03}, "refractive_indices_for_light_polarised": {"at θ = 70° from z and φ = 0° from x": 2.667, "along b": 2.7, "at θ = 20° from z and φ = 180° from x": 2.744}}, "ground_state": {"method": "r²SCAN+rVV10", "program": "dft", "energy_above_hull_meV_per_atom": 34, "magnetic_order": "none"}, "notes_on_the_results": {"notes": ["The electrons' response keeps r²SCAN's own gap, which is about 0.9 eV on its k-mesh, though a mesh can miss the band edges. The cell is clamped, as above its acoustic resonances, so the part that a piezoelectric strain adds is left out.", "The product n³r is largest for about the same light and field as r.", "The remaining notes are on the crystal's structure and ground state.", "At its size, the gap in r²SCAN+rVV10 is typically 20 to 40% too narrow, by our tests, and can be under half the real one."]}, "run_times": {"this_property": ["r²SCAN DFPT Raman tensors and χ⁽²⁾ with their ground state (7 atoms, 144 k-points, 1,008-point k-mesh for the density and further k-points of its own for the field's response): 12 min on 16 vCPUs (Intel Xeon).", "r²SCAN+rVV10 finite-difference Γ-point phonons with their ground state (7 atoms, 128 k-points): 3.5 min on 16 vCPUs (Intel Xeon).", "r²SCAN DFPT permittivity and Born charges with their ground state (7 atoms, 128 k-points, further k-points of its own for the field's response): 8.3 min on 4 vCPUs (Intel Xeon Platinum 8488C).", "Together these used 4.8 vCPU-hours."]}}